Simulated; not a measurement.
{"formula": "CsAuSe", "space_group": "Cmcm", "property": "Bader charges", "method": {"name": "r²SCAN+rVV10, with Bader's analysis of the density", "program": "our DFT code", "known_error": "In our tests on over 100 crystals, our DFT code's and VASP's mean charges of an element differed by 0.01 e in the median, and by about 0.3 e at most, in perchlorates, where our DFT code's match a calculation with all the electrons."}, "notes": ["A Bader charge is not an oxidation state: in a salt it's usually smaller, and in an alloy it also counts how the atoms share the space.", "Our own script averages the atoms' charges, and gives any maximum of the density on a bond between two like atoms of a non-metal or metalloid to those atoms.", "The values leave out spin–orbit coupling.", "The remaining notes are on the crystal's structure and ground state.", "The gap in r²SCAN+rVV10 is typically 20 to 30% too narrow, by our tests."], "caution": "The crystal's structure or ground state is in some doubt; see the notes after the results.", "values": {"mean_charges_e": {"Cs": 0.8, "Au": -0.17, "Se": -0.63}, "mean_basin_volumes_Å3": {"Cs": 37.0, "Au": 33.1, "Se": 34.5}}, "structure": {"cell": {"a": 7.096, "b": 8.64, "c": 6.822}, "sites": [["Cs", "4c", 0, 0.3722, 0.25], ["Au", "4a", 0, 0, 0], ["Se", "4c", 0, 0.7991, 0.25]], "relaxed_in": "r²SCAN+rVV10", "starting_structure": "a calculated one from the Open Quantum Materials Database"}, "ground_state": {"method": "r²SCAN+rVV10", "program": "our DFT code", "energy_above_hull_meV_per_atom": 0, "magnetic_order": "none"}, "notes_on_the_results": {"notes": ["The remaining notes are on the crystal's structure and ground state.", "The crystal's relaxation began in space group P2_1/m with 6 atoms in the primitive cell, and ended within 0.03 Å of the higher symmetry of space group Cmcm.", "Learned potentials relaxed some other structures of this formula and put them higher, and DFT didn't calculate them, so one may still be lower."]}, "run_times": {"this_property": ["Our DFT code, r²SCAN+rVV10 single point with Bader charges (6 atoms, 192 k-points): 36 s on 4 vCPUs (Intel Xeon)."]}}